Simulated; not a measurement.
{"formula": "Cs2PaBr2Cl4", "space_group": "C2/m", "property": "refractive index and optical absorption", "method": {"name": "r²SCAN+rVV10 by independent particles, moved to HSE06's gap, without excitons, local fields, phonons or spin–orbit coupling", "program": "dft", "known_error": "We have no test on magnets, and in our tests on 54 other crystals with direct gaps over 1.2 eV, it missed the refractive index measured below the gap by 3% on average."}, "notes": ["Spin–orbit coupling, which is left out, splits a partly filled f shell, and may change the gap and this spectrum markedly.", "The onsets share the error of HSE06's gap. We have no test on such magnets, and in our tests on four magnetic dioxides of actinides HSE06 missed the measured gap by 0.3 eV on average.", "Coordinates of k are in the reciprocal axes of the conventional cell.", "The remaining notes are on the crystal's structure and ground state.", "Few compounds of Pa have been made, so a missing competing phase is likelier than usual.", "A partly filled 5f shell has several states in r²SCAN, and a calculation can end in one that is up to 0.1 eV per atom above the lowest, with another gap and another ranking of the magnetic orders.", "r²SCAN puts the filled 5f levels of protactinium too high and the empty ones too low, so the real gap may be much wider than r²SCAN's, as it was by 1.5 to 2 eV in our tests of three dioxides.", "With spin–orbit coupling a gap in r²SCAN+rVV10 is usually too narrow, so it needn't be nearer the real one than the gap without.", "r²SCAN+rVV10 can choose the wrong magnetic order, or give one to a crystal that really has none."], "caution": "Some of these results are doubtful; see the notes after them.", "structure": {"cell": {"a": 13.281, "b": 7.53, "c": 6.087, "beta": 91.32}, "sites": [["Cs", "4i", 0.3394, 0, 0.262], ["Pa", "2a", 0, 0, 0], ["Br", "4i", 0.1759, 0, 0.753], ["Cl", "8j", 0.0815, 0.254, 0.2442]], "relaxed_in": "r²SCAN+rVV10", "starting_structure": "a calculated one from the Alexandria database"}, "values": {"refractive_index_at_long_wavelengths": 1.71, "electronic_permittivity": 2.93, "refractive_index_at_589_nm": 1.73, "refractive_index_at_589_nm_by_polarisation": {"at 24° from c": 1.72, "along b": 1.73, "at 23° from a": 1.75}, "birefringence_at_long_wavelengths": 0.035, "birefringence_at_589_nm": 0.039, "abbe_number": 46, "onset_of_direct_absorption_at_1_per_μm_eV": 4.59, "onset_above_band_gap_eV": 1.25, "onset_of_direct_absorption_at_10_per_μm_eV": 6.32, "direct_absorption_at_589_nm_per_μm": 0, "efficiency_of_an_ideal_solar_cell_0.5_μm_thick_by_direct_absorption_percent": 0.1}, "ground_state": {"method": "r²SCAN+rVV10", "program": "dft", "energy_above_hull_meV_per_atom": 3, "magnetic_order": "ferromagnetic", "kind_of_order_is_decided_in_this_method": false}, "notes_on_the_results": {"notes": ["Every transition is moved up by 2.11 eV, which makes the least direct gap 3.34 eV, as in HSE06. That is also its band gap.", "The transition across r²SCAN+rVV10's least direct gap, at the zone-boundary point k = (1, 0, 0), is forbidden or nearly so: its Kane energy 2|p|²/m is under 0.01 eV. No transition at that point up to 3.0 eV higher has a mean Kane energy of 1 eV.", "Direct absorption that is under 1 per μm, but can still matter in a thick piece, begins at the least direct gap of 3.34 eV.", "Some polarisation reaches 1 per μm at 4.53 eV, and at 4.71 eV all of them do, a spread of 0.17 eV. The first polarisation lies along b and the last at 38° from c, 90° apart.", "Up to 10 eV, the mean ε₂, smoothed by 0.1 eV, has peaks of 0.26 at 4.9 eV, 1.4 at 6.7 eV and 3.3 at 8.7 eV.", "The shift exceeds the gap that it corrects, so the strength of the absorption near the edge is uncertain. Where that absorption is strong, the index is uncertain too, even at long wavelengths. In a magnet one shift for all transitions is crude, and those within an ion's own shell, which colour many such crystals, are missing. With Pa, spin–orbit coupling could lower the edge by anything from almost nothing to about 1.2 eV, and no value from this spectrum is corrected for that. If p, d or f levels of Pa form a band edge, spin–orbit coupling mixes them, which can brighten a weak or forbidden transition, though not one that parity forbids, and can shrink the spread between polarisations. r²SCAN+rVV10 misplaces the f levels of Pa, so the transitions from or to them are unreliable.", "The remaining notes are on the crystal's structure and ground state.", "The ground state's moments on protactinium are the spins alone, without the orbital moments that spin–orbit coupling brings. The real moments on protactinium, and their order, may be quite different, or they may vanish.", "The magnetic order is undecided, since the lowest states are too close to rank with confidence.", "The gap depends on the order: in r²SCAN+rVV10 and on the same k-points, another state, with opposed spins and no net moment, has a gap that is 0.08 eV wider."]}, "run_times": {"this_property": ["HSE06 single point with band energies, 2 runs (9 atoms, 30 k-points, bands at 6 k-points, spin-polarised): 3.0 to 4.8 min each on 16 vCPUs.", "PBEsol+U single point, 2 runs (9 atoms, 9 k-points, spin-polarised): 9 to 15 s each on 4 vCPUs (Intel Xeon).", "PBEsol+U search for the lowest filling of the orbitals (9 atoms, 9 k-points, spin-polarised, light settings): 12 s on 4 vCPUs (Intel Xeon).", "r²SCAN+rVV10 single point with independent-particle optics, 2 runs (9 atoms, 144 k-points, spin-polarised): 85 s (1 k-point for the optics, 28 empty bands) and 8.1 min (65 empty bands, k·p interpolation between the k-points) on 16 vCPUs (Intel Xeon).", "Together these used 4.6 vCPU-hours."]}}